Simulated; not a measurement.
{"formula": "BaHfSe2S", "space_group": "P4/mmm", "property": "orbital make-up of the electronic states", "method": {"name": "r²SCAN+rVV10, with Löwdin's projections of the states", "program": "our DFT code", "known_error": "In our tests on 61 crystals, our DFT code and VASP agreed within 0.05 eV on a centre and 1 point on a share nine times in ten, but another choice of orbitals often changes a share by 10 to 60% of itself, and typically moves a centre by 0.1 eV, or by 0.3 for an early metal's d and 0.7 for a metal's p."}, "notes": ["Our DFT code projects the states on free atoms' orbitals, made orthogonal by Löwdin's method, and our own script averages over energy, so counts and shares are approximate.", "A shell's centre is the mean energy of the middle 80% of its filled states, over all its element's atoms, and its marks are the means around their 10% and 90% points. Its count includes its share of the bonds, so a formally empty shell has one too.", "Energies are from the valence-band top, and states are counted down to −17 eV. A shell may have gaps between its marks, so its centre is a mean and needn't be a level. Weight in a distant band can pull a mark far out, and the centre too.", "The shares of the highest filled and the lowest empty state are means over any states that are degenerate with them. Those within 0.3 eV can differ, since a flatter band nearby can outweigh that state.", "The rest of the states lies in shells that aren't named, such as most elements' outer s, or in no orbital, as between the atoms. Most metals' empty p shells aren't projected on, so their neighbours' counts and shares take in part of that weight.", "The empty d shell of Ba is projected on for the shares, and not for the counts.", "The d shell of Ba is wide enough to take in part of the neighbours' states, so its weight in the filled states can be too high.", "These states are calculated without spin–orbit coupling, which would split Ba 5p, Hf 5d and Se 4p.", "The remaining notes are on the crystal's structure and ground state.", "With spin–orbit coupling a gap in r²SCAN+rVV10 is usually too narrow, so it needn't be nearer the real one than the gap without."], "caution": "The crystal's structure or ground state is in some doubt; see the notes after the results.", "values": {"filled_shells": {"Ba 5p": {"electrons_per_atom": 6.0, "centre_eV": -13.26, "lower_mark_eV": -13.7, "upper_mark_eV": -12.6}, "Hf 5d": {"electrons_per_atom": 2.8, "centre_eV": null, "lower_mark_eV": null, "upper_mark_eV": -1.8}, "Se 4p": {"electrons_per_atom": 4.9, "centre_eV": -2.42, "lower_mark_eV": -4.3, "upper_mark_eV": -0.8}, "S 3p": {"electrons_per_atom": 4.9, "centre_eV": -2.61, "lower_mark_eV": -4.5, "upper_mark_eV": -0.8}}, "shares_within_0.3_eV_of_the_valence_band_top_percent": {"Se 4p": 63, "S 3p": 32, "Ba 5d": 3, "the rest": 1}, "shares_within_0.3_eV_of_the_conduction_band_bottom_percent": {"Hf 5d": 84, "Ba 5d": 8, "Se 4p": 4, "S 3p": 1, "the rest": 3}, "shares_of_the_highest_filled_state_percent": {"Se 4p": 55, "S 3p": 44, "the rest": 1}, "shares_of_the_lowest_empty_state_percent": {"Hf 5d": 85, "Ba 5d": 12, "the rest": 3}}, "structure": {"cell": {"a": 5.226, "c": 4.934}, "sites": [["Ba", "1a", 0, 0, 0], ["Hf", "1d", 0.5, 0.5, 0.5], ["Se", "2e", 0, 0.5, 0.5], ["S", "1c", 0.5, 0.5, 0]], "relaxed_in": "r²SCAN+rVV10", "starting_structure": "a calculated one from the Alexandria database"}, "ground_state": {"method": "r²SCAN+rVV10", "program": "our DFT code", "energy_above_hull_meV_per_atom": 73, "magnetic_order": "none"}, "notes_on_the_results": {"notes": ["Part of Hf 5d lies far down, among the s bands, which pull its lower mark down to −11.7 eV, and can pull its centre too, which comes out at −4.12 eV, so neither is given as a value.", "The highest energy at which Ba 5p holds most of the states is −12.99 eV, with no empty range between that and the next filled states.", "The remaining notes are on the crystal's structure and ground state.", "At its size, the gap in r²SCAN+rVV10 is typically 20 to 40% too narrow, by our tests, and can be under half the real one."]}, "run_times": {"this_property": ["Our DFT code, r²SCAN+rVV10 single point with density of states, 2 runs (5 atoms, 6×6×6 k-mesh, 11×11×11 k-mesh for the density of states): 9 to 12 s each on 16 vCPUs (AMD EPYC).", "Of these, the runs added for the analysis of the shells (methods run: r²SCAN+rVV10) used 3.2 vCPU-minutes.", "Of these, the runs added for the analysis of the band edges (methods run: r²SCAN+rVV10) used 2.4 vCPU-minutes.", "A calculation may also rest on runs that weren't added for it."]}}